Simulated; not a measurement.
{"fragment": "CH2CHOH", "formula": "C2H4O", "face": "W(110)", "about": "Part of a network of reactions for the thermal atomic layer deposition of W on itself. The slab was cut from the crystal at rev-vdW-DF2's lattice (a = 3.172 Å), and is 6.7 Å thick, with its lowest 50% of atoms held. In rev-vdW-DF2's tests of this slab with Cl, CO and an adatom, a finer k-mesh than the energies' moved an energy of adsorption by up to 0.04 eV (2.1%), a wider cell (where the site was the same) by 0.010 eV (0.5%), and more held layers by 0.02 eV (0.8%), where the percentages are of those energies' mean size.", "method": "Plane-wave PAW DFT. rev-vdW-DF2 made the structures and vibrations, from starts that learned potentials proposed, and r²SCAN+rVV10, optB88-vdW and RPBE are single points on those structures. optB88-vdW is close kin to rev-vdW-DF2, so their agreement shows little, and RPBE has no dispersion, so it binds large fragments too weakly. A star marks what is adsorbed. Each fragment is alone in its cell on a clean face, where a film that grows is crowded and rough. Energies are electronic, with no zero-point energy unless they say so. The slab is W64, with its lowest 32 atoms held, in a cell of 1.14 nm² by 22.5 Å, with a dipole correction. Its k-mesh is 3×3 for structures and 3×3 for energies, which are extrapolated from a Gaussian smearing of 0.2 eV. Each energy had a search for lower electronic states. rev-vdW-DF2's also tested for a magnet, and the other methods have spin only where it found one. Free molecules and solids were relaxed in rev-vdW-DF2 too, in cells and meshes of their own, and each method has one cutoff for them and the slab. Atoms count as bonded within 1.22 times the sum of their covalent radii plus 0.1 Å, and hollows of different stacking aren't told apart. Wavenumbers are with the slab held still, so by the reduced mass the stretch of a bond to one of its atoms is too low, by up to about half where that atom is much the lighter.", "search": "The learned potential PET-MAD relaxed 112 starts, which were made by docking it at random sites. It then tried 64 changes to the lowest. Another learned potential relaxed 144 more starts. DFT relaxed 5 of the proposed structures.", "known_errors": ["Against 9 binding energies of H, O and small molecules on Ru, Rh and Ir, derived from measurements, the mean absolute error was 0.33 eV (29% of the mean size) in rev-vdW-DF2, 0.49 (43%) in r²SCAN+rVV10, 0.33 (29%) in optB88-vdW and 0.29 (25%) in RPBE. In rev-vdW-DF2, all of them were too strong. RPBE's error is mostly that of NH₃ and two alkanes, which it binds too weakly or not at all. In rev-vdW-DF2, 7 differences between them of over 0.2 eV (0.61 on average) were 25% off, and 100% had the right sign. So rev-vdW-DF2 missed our pass mark (0.2 eV and 25%, with differences under 50% off and 85% right in sign). Trends between faces are barely tested. No measured case had a halogen, a precursor or a large ligand, or was on Mo or a compound.", "A random 75 early fragments were searched again, about three times as hard and from another seed. In rev-vdW-DF2 that found a state over 0.1 eV lower (3% of a mean formation energy) in 6 of them, by at most 0.8 eV. The larger ones among them had had about 50 to 65 starts on PET-MAD, where later ones have 112."], "adsorption_energy_eV": {"reaction": "CH2CHOH(g) → CH2CHOH*", "rev-vdW-DF2": -1.99, "r²SCAN+rVV10": -2.34, "optB88-vdW": -1.86, "RPBE": -0.96, "range": "1.38 eV, 77% of their mean size (0.48 eV without RPBE)", "signs": "agree"}, "formation_energy_eV": {"reaction": "2 CH4(g) + H2O(g) → CH2CHOH* + 3 H2(g)", "rev-vdW-DF2": 0.97, "r²SCAN+rVV10": 0.94, "optB88-vdW": 1.05, "RPBE": 2.2, "range": "1.26 eV, 98% of their mean size (0.11 eV without RPBE)", "signs": "agree"}, "desorption": {"about": "Whole, by detailed balance with an ideal gas, assuming that every collision sticks with no barrier, on 15 sites a nm². It may react sooner. The adsorbate's atoms vibrate harmonically on a rigid slab, with imaginary modes and those under 50 cm⁻¹ raised to that, which understates the entropy of what is loosely bound.", "°C": [200, 300, 400], "rev-vdW-DF2_zero_point_change_on_adsorbing_eV": -0.03, "free_energy_of_adsorption_at_10_Pa_eV": {"rev-vdW-DF2": [-0.67, -0.39, -0.11], "r²SCAN+rVV10": [-1.02, -0.74, -0.46], "optB88-vdW": [-0.55, -0.27, 0.01], "RPBE": [0.35, 0.63, 0.91]}, "log10_rate_constant_per_s": {"rev-vdW-DF2": [-3.1, 0.6, 3.2], "r²SCAN+rVV10": [-6.8, -2.5, 0.6], "optB88-vdW": [-1.8, 1.7, 4.1], "RPBE": [7.8, 9.6, 10.8], "range": [14.6, 12.1, 10.2], "range_without_RPBE": [5.0, 4.2, 3.5]}}, "in_rev-vdW-DF2": {"bonded": "C to 3 W; H to 1 W; C to 1 W; O to 1 W", "bonds_to_the_slab_Å": {"C1–W(s)": [2.36, 2.37, 2.43], "H3–W(s)": [2.06], "C4–W(s)": [2.17], "O6–W(s)": [2.27]}, "own_bonds_Å": {"C1–H2": 1.12, "C1–H3": 1.16, "C1–C4": 1.51, "C4–H5": 1.1, "C4–O6": 1.48, "O6–H7": 0.98}, "bader_charge_e": -0.81, "bader_charges_e": {"C1": -0.49, "H2": 0.05, "H3": -0.01, "C4": 0.1, "H5": 0.04, "O6": -1.06, "H7": 0.56}, "work_function_eV": {"clean": 5.02, "with_it": 4.43}, "d_band_centre_of_the_bonded_atoms_when_clean_eV": 0.0, "largest_move_of_a_slab_atom_Å": 0.12, "wavenumbers_cm-1": "152 178 244 319 358 474 493 549 609 769 882 954 1019 1089 1146 1277 1311 2311 2806 2995 3520", "poses_and_their_eV_above_it_on_the_structures_mesh": [["C to 3 W; H to 1 W; C to 1 W; O to 1 W", 0.0], ["C to 1 W; C to 2 W; O to 1 W", 0.25], ["C to 2 W; H to 1 W; C to 1 W; O to 1 W", 0.27], ["C to 2 W; C to 3 W; H to 1 W; O to 1 W", 0.34], ["C to 2 W (×2); H to 1 W (×2)", 0.36]], "structure_Å": "C1 0.00 0.00 1.72; H2 -0.72 0.60 2.33; H3 -0.26 -1.10 2.00; C4 1.44 0.24 2.10; H5 1.62 0.85 2.99; O6 2.10 -1.07 2.27; H7 3.02 -0.90 2.56; W(s) -0.36 -1.58 0.00; W(s) -1.29 1.04 0.03; W(s) 1.47 1.03 0.08; W(s) 2.45 -1.60 0.09"}, "run_times": ["a search for a fragment's poses with the learned potential PET-MAD (71 atoms): 390 s on 16 vCPUs (Intel Xeon).", "relaxations with a learned potential, and not DFT (71 atoms): 15 s on one shared H100.", "rev-vdW-DF2 relaxation of a slab, 6 runs (64 to 71 atoms): 78 to 508 s each on 16 vCPUs (Intel Xeon).", "rev-vdW-DF2 single point on a slab, with a search for lower electronic states, 3 runs (64 to 71 atoms): 35 to 337 s each on 16 vCPUs (AMD EPYC).", "r²SCAN+rVV10 single point on a slab, with a search for lower electronic states, 2 runs (64 to 71 atoms): 174 to 196 s each on 16 vCPUs (AMD EPYC, Intel Xeon).", "optB88-vdW single point on a slab, with a search for lower electronic states, 2 runs (64 to 71 atoms): 75 to 160 s each on 16 vCPUs (AMD EPYC, Intel Xeon).", "RPBE single point on a slab, with a search for lower electronic states, 2 runs (64 to 71 atoms): 36 to 44 s each on 16 vCPUs (AMD EPYC).", "rev-vdW-DF2 force constants of an adsorbate by finite differences in the DFT code, 2 runs (71 atoms): 1,140 to 1,431 s each on 16 vCPUs (Intel Xeon)."]}